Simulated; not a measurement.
{"formula": "C12H12CuN2O8", "space_group": "P-1", "property": "magnetic ground state among collinear orders", "method": {"name": "r²SCAN+rVV10", "program": "dft", "known_error": "On insulators without a U in our tests, it told rightly whether a magnet has a net moment or is an antiferromagnet in 124 of 135, missed measured ordered moments by 0.4 μB on average, and gave an order to 9 of 22 that really have none. Its competing phases and elements may have used any of our builds. Put on one zero, their energies agreed within 0.13 meV per atom in nine of ten, but about one magnetic run in fifty ended in another state."}, "notes": ["The moments are spins alone, and a site's is that within a sphere whose radius is about 0.4 of its atom's shortest bond.", "A label such as O2 counts that element's sites, in the structure's order.", "r²SCAN binds monovalent Cu in oxides too weakly against divalent Cu and the metal, by about 0.1 eV for each Cu atom in our test against measurement. So it makes Cu₂O unstable against CuO and Cu, though the real one is stable.", "Without a U, the gap in r²SCAN+rVV10 of a compound with moments on an open d shell can be several times too narrow."], "caution": "Some of these results are doubtful; see the notes after them.", "values": {"magnetic_order": "ferromagnetic", "kind_of_order_is_decided_in_this_method": false, "net_moment_μB_per_formula_unit": 1.0, "magnetisation_T": 0.037, "site_moments_μB": {"N": 0.05, "Cu": 0.69, "O2": 0.05}}, "structure": {"cell": {"a": 5.96, "b": 7.016, "c": 8.397, "alpha": 100.79, "beta": 91.75, "gamma": 111.92}, "sites": [["N", "2i", 0.0187, 0.1179, 0.8019], ["H", "2i", 0.1005, 0.4219, 0.1481], ["H", "2i", 0.1691, 0.6732, 0.9147], ["H", "2i", 0.1532, 0.3976, 0.4428], ["H", "2i", 0.2658, 0.8372, 0.5312], ["H", "2i", 0.399, 0.0965, 0.2007], ["H", "2i", 0.4948, 0.448, 0.6564], ["Cu", "1a", 0, 0, 0], ["C", "2i", 0.1156, 0.8088, 0.442], ["C", "2i", 0.1193, 0.3204, 0.545], ["C", "2i", 0.1605, 0.9105, 0.3106], ["C", "2i", 0.2493, 0.2442, 0.7873], ["C", "2i", 0.3075, 0.3481, 0.6614], ["C", "2i", 0.4353, 0.2617, 0.919], ["O", "2i", 0.0506, 0.6921, 0.8426], ["O", "2i", 0.3506, 0.1561, 0.0284], ["O", "2i", 0.3465, 0.6297, 0.08], ["O", "2i", 0.3861, 0.0399, 0.3014]], "relaxed_in": "r²SCAN+rVV10", "starting_structure": "a measured one from the Crystallography Open Database"}, "ground_state": {"method": "r²SCAN+rVV10", "program": "dft", "energy_above_hull_meV_per_atom": 163}, "notes_on_the_results": {"notes": ["The lowest orders that were compared lie within 1 meV per magnetic atom of each other, so in this method the crystal would order only below about 10 K, if at all, unless other pairs of spins couple more strongly.", "Its volume ends 7% smaller than in the measured structure from which it began. The calculation leaves out thermal and zero-point expansion.", "The magnetic order is undecided, since the lowest states are too close to rank with confidence. One of them has opposed spins and no net moment, and the values are for another.", "This is the lowest state found from nine collinear starts. With the full k-points, and relaxed only where that promised a gain, the best other state, in which the share of Cu–Cu pairs that are opposed is all at 5.96 Å, all at 7.02 Å and none at 8.40 Å, lies within 0.1 meV per Cu of it."]}}